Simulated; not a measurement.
{"formula": "HfCuSi2", "space_group": "P4/nmm", "property": "Raman spectrum", "method": {"name": "harmonic modes at Γ, from force constants by perturbation theory in r²SCAN", "program": "The DFT code, with our own scripts for the modes and their symmetries", "known_error": "In our tests on 8 metals, half of 23 measured Raman lines were met within 2.1%, but three were 13 to 15% off."}, "notes": ["Only a few kinds of bond are examined in naming a mode's motion, so it may also stretch others.", "The lines' areas aren't calculated.", "The k-points can move a metal's low modes far: in our tests a denser mesh raised one by half in one metal, and made a large imaginary one real in another.", "The values leave out spin–orbit coupling."], "caution": "Some of these results are doubtful; see the notes after them.", "structure": {"origin_choice": 2, "cell": {"a": 3.661, "c": 8.991}, "sites": [["Hf", "2c", 0.25, 0.25, 0.2662], ["Cu", "2a", 0.75, 0.25, 0], ["Si", "2b", 0.75, 0.25, 0.5], ["Si", "2c", 0.25, 0.25, 0.8299]], "relaxed_in": "r²SCAN", "starting_structure": "a calculated one from the Materials Project"}, "values": {"lines_allowed_by_symmetry": 8, "strongest_line_cm-1": null, "strongest_line_percent_of_area": null, "strongest_line_efficiency_1e-9_per_cm_per_sr": null, "total_efficiency_1e-9_per_cm_per_sr": null, "lines": [{"frequency_cm-1": 108, "symmetry": "Eg", "kinetic_energy_and_motion": "Hf 91%"}, {"frequency_cm-1": 148, "symmetry": "A1g", "kinetic_energy_and_motion": "Hf 99%"}, {"frequency_cm-1": 174, "symmetry": "B1g", "kinetic_energy_and_motion": "Cu 100%; stretches Cu–Si"}, {"frequency_cm-1": 204, "symmetry": "Eg", "kinetic_energy_and_motion": "Cu 89%"}, {"frequency_cm-1": 257, "symmetry": "Eg", "kinetic_energy_and_motion": "Si 99%"}, {"frequency_cm-1": 284, "symmetry": "A1g", "kinetic_energy_and_motion": "Si 99%; stretches Cu–Si"}, {"frequency_cm-1": 296, "symmetry": "B1g", "kinetic_energy_and_motion": "Si 100%"}, {"frequency_cm-1": 359, "symmetry": "Eg", "kinetic_energy_and_motion": "Si 87%; stretches Cu–Si"}], "optical_modes_by_where_symmetry_allows_them": {"Raman": "2A1g + 2B1g + 4Eg", "infrared": "3A2u + 3Eu"}}, "ground_state": {"method": "r²SCAN", "program": "dft", "energy_above_hull_meV_per_atom": 8, "magnetic_order": "none"}, "notes_on_the_results": {"notes": ["In r²SCAN the crystal has no gap, so any laser would be in resonance.", "A separate calculation of its harmonic spectrum, by frozen waves, found no imaginary mode at its own wavevectors."]}, "run_times": {"this_property": ["r²SCAN DFPT Γ-point phonons with their ground state (8 atoms, 726 k-points): 5.3 min on 16 vCPUs (AMD EPYC)."]}}